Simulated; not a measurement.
{"formula": "CaPd2Sb", "space_group": "Pnma", "property": "Bader charges", "method": {"name": "r²SCAN, with Bader's analysis of the density", "program": "our DFT code", "known_error": "In our tests on over 100 crystals, our DFT code's and VASP's mean charges of an element differed by 0.01 e in the median, and by about 0.3 e at most, in perchlorates, where our DFT code's match a calculation with all the electrons."}, "notes": ["A Bader charge is not an oxidation state: in a salt it's usually smaller, and in an alloy it also counts how the atoms share the space.", "Our own script averages the atoms' charges, and gives any maximum of the density on a bond between two like atoms of a non-metal or metalloid to those atoms.", "Electrons between the atoms, as in an electride, count as an atom's unless the density has a maximum there.", "The values leave out spin–orbit coupling."], "caution": "The crystal's structure or ground state is in some doubt; see the notes after the results.", "structure": {"cell": {"a": 7.626, "b": 7.204, "c": 6.131}, "sites": [["Ca", "4c", 0.0227, 0.25, 0.1606], ["Pd", "8d", 0.1751, 0.0513, 0.5737], ["Sb", "4c", 0.3742, 0.25, 0.8386]], "relaxed_in": "r²SCAN", "starting_structure": "a calculated one from the Alexandria database"}, "values": {"mean_charges_e": {"Ca": 1.43, "Pd": -0.69, "Sb": -0.05}, "mean_basin_volumes_Å3": {"Ca": 14.2, "Pd": 23.1, "Sb": 23.9}}, "ground_state": {"method": "r²SCAN", "program": "our DFT code", "energy_above_hull_meV_per_atom": 0, "magnetic_order": "none"}, "notes_on_the_results": {"notes": ["The remaining notes are on the crystal's structure and ground state.", "Learned potentials relaxed some other structures of this formula and put them higher, and DFT didn't calculate them, so one may still be lower."]}, "run_times": {"this_property": ["Our DFT code, r²SCAN single point with Bader charges (16 atoms, 256 k-points): 31 s on 16 vCPUs (Intel Xeon)."]}}